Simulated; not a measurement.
{"title": "On SnF₄(001), one Sn atom takes 1 py", "sort": "ligand addition", "process": "A model of a step in thermal atomic layer etching. Materials and reagents are varied systematically, so this pair needn't be a known or workable etch.", "surface": "SnF₄(001). The reacting atom is one of the top Sn atoms, chosen for its low coordination. It starts with 6 F as neighbours, of which 2 F are terminal.", "notation": "Each energy is that of its equation's right side less the left, so it's negative where energy is released. What isn't in square brackets is a gas. py is pyridine.", "series": [{"series": "On fluorides and fluorinated surfaces, a metal atom takes 1 py", "what_changes": "the surface", "here": "SnF₄(001)"}, {"series": "On SnF₄(001), one Sn atom takes 1 of a neutral base", "what_changes": "the ligand", "here": "py"}, {"series": "On SnF₄(001), one Sn atom takes one py after another", "what_changes": "their number", "here": 1}], "method": {"slab": "The slab was cut from the crystal, at r²SCAN+rVV10's lattice, as a stoichiometric and nonpolar one whose ending the learned potential PET-MAD chose. Both its sides were relaxed in r²SCAN+rVV10 before its lowest atoms were held. For this record DFT relaxed all but the 40 held atoms of the slab's 150 (Sn₃₀F₁₂₀), in a periodic cell of 12.84 by 12.84 Å at 90° (1.65 nm²) that is 30 Å high.", "dft": "Plane-wave PAW DFT in our DFT code, with a cutoff of 570 eV (around which the plane waves fade out), the Γ point alone, Gaussian smearing of 0.02 eV and a dipole correction. Each gas is one molecule in a box, at the same cutoff. Structures were converged on r²SCAN+rVV10's own forces, to 0.03 eV/Å unless a doubt says otherwise, by our optimiser, in which a learned potential only chooses the next point. Each energy is then a single point with a search for lower electronic states, magnetic ones included. The values in HSE06-D3(BJ), rev-vdW-DF2, RPBE and ωB97M-V are such single points on r²SCAN+rVV10's structures, and not those methods' own minima or saddles. RPBE has no dispersion term, so can put a state that dispersion binds, as it does a large adsorbed molecule, far too high.", "search": "Each changed surface was searched with the potential PET-MAD-S 1.6, learned from r²SCAN without spin, with D3(BJ) added, in 144 to 480 relaxations from random starts, short hot dynamics, ligands placed anew and hops of anions. Only forms in which every ligand is whole and bonded to the reacting atom, and no other metal atom has moved by over 1.6 Å, were counted. Those counts include a deeper search, from new starts and with more moves of anions, for the surface without its Sn atom and 4 F. The vacancy was also searched without the limit on moves, which gained 0.1 eV at most. Molecules' shapes and spins were searched with the learned potential OrbMol-v2. DFT relaxed the lowest one or few of each, and its own lowest is given. A lower form may exist.", "crystal": "The bulk crystal is SnF₄ in the space group I4/mmm, relaxed in r²SCAN+rVV10, with a 6×6×7 mesh of k-points."}, "known_errors": ["This sort of step hasn't been checked against measurements on surfaces.", "A search with twice the effort and another seed led DFT to a form of one of the changed surfaces over 0.1 eV lower in 11 of 46 repeated cases (by up to 1.33 eV). Those repeats were made without any deeper search. On halides, slabs with 1.5 to 2.1 times the atoms changed 12 cases' energies by 0.076 eV on average (2.1% of their mean size), and by at most 0.22. VASP, on the same structures and where it found the same total moments, changed 26 cases' energies by 0.035 eV on average (1.3% of their mean size), and by at most 0.18. A finer k-mesh changed 24 cases' energies by 0.007 eV on average (0.2% of their mean size), and by at most 0.08.", "With two or more ligands on the atom, one search alone can miss a far lower form. ", "Molecules and crystals passed our check of the changes between like cases, against measured or tabulated enthalpies, which include the vibrations that these energies lack. r²SCAN+rVV10's mean errors, with their shares of the enthalpies' mean size, were 0.17 eV (5%) for 19 sublimations of halides, 0.10 eV (9%) for 13 gaseous dimers and adducts, 0.31 eV (33%) for 9 gas reactions that each exchange two to four F for Cl (half of it from InF₃ alone) and 0.33 eV (35%) for 4 reactions that form gaseous acetylacetonates. In the first two groups its values mostly lie above the enthalpies. On r²SCAN+rVV10's structures the four shares were 4, 8, 50 and 52% in HSE06-D3(BJ); 11, 10, 39 and 46% in rev-vdW-DF2; 43, 42, 41 and 53% in RPBE; 4, 5, 35 and 24% in ωB97M-V.", "Energies are electronic ones, extrapolated to no smearing, with no zero-point, thermal or entropy terms and no spin–orbit coupling. They hold for this slab and coverage, and the slab's size wasn't varied for this case.", "These are differences between minima. No barrier was calculated, nor any decomposition of the ligands, and each gas is the one written molecule, though some would condense or form larger ones."], "values": [{"quantity": "energy to take up the last ligand", "definition": "[the starting surface] + pyridine → [the surface with 1 py on its Sn atom]", "eV": {"r²SCAN+rVV10": -1.9, "HSE06-D3(BJ)": -1.67, "rev-vdW-DF2": -1.98, "RPBE": -1.28, "ωB97M-V": -1.86}, "agreement": "The 4 methods with dispersion agree on the sign, and span 0.31 eV, or 16% of r²SCAN+rVV10's value. RPBE, without dispersion, has the same sign as r²SCAN+rVV10."}, {"quantity": "energy for the atom to leave with its ligands", "definition": "[the surface with 1 py on its Sn atom] → [the surface without its Sn atom and 4 F] + SnF₄(py)", "eV": {"r²SCAN+rVV10": 5.0, "HSE06-D3(BJ)": 4.39, "rev-vdW-DF2": 3.97, "RPBE": 1.87, "ωB97M-V": 4.79}, "agreement": "The 4 methods with dispersion agree on the sign, and span 1.03 eV, or 21% of r²SCAN+rVV10's value. RPBE, without dispersion, has the same sign as r²SCAN+rVV10."}, {"quantity": "energy for the atom to leave as its plain halide", "definition": "[the starting surface] → [the surface without its Sn atom and 4 F] + SnF₄", "eV": {"r²SCAN+rVV10": 4.56, "HSE06-D3(BJ)": 4.04, "rev-vdW-DF2": 3.28, "RPBE": 1.47, "ωB97M-V": 4.3}, "agreement": "The 4 methods with dispersion agree on the sign, and span 1.28 eV, or 28% of r²SCAN+rVV10's value. RPBE, without dispersion, has the same sign as r²SCAN+rVV10."}, {"quantity": "energy of the whole removal from this site", "definition": "[the starting surface] + pyridine → [the surface without its Sn atom and 4 F] + SnF₄(py)", "eV": {"r²SCAN+rVV10": 3.11, "HSE06-D3(BJ)": 2.71, "rev-vdW-DF2": 1.99, "RPBE": 0.59, "ωB97M-V": 2.93}, "agreement": "The 4 methods with dispersion agree on the sign, and span 1.12 eV, or 36% of r²SCAN+rVV10's value. RPBE, without dispersion, has the same sign as r²SCAN+rVV10."}, {"quantity": "energy of the whole removal from the bulk crystal", "definition": "[one Sn atom's share of the bulk crystal] + pyridine → SnF₄(py)", "eV": {"r²SCAN+rVV10": 0.68, "HSE06-D3(BJ)": 0.41, "rev-vdW-DF2": 0.18, "RPBE": -0.59, "ωB97M-V": 0.6}, "agreement": "The 4 methods with dispersion agree on the sign, and span 0.50 eV, or 74% of r²SCAN+rVV10's value. RPBE, without dispersion, has the opposite sign to r²SCAN+rVV10."}], "states": {"about": "All of these are r²SCAN+rVV10's, unless a key names another method. An atom's number is its place in the cell, and a bonded neighbour is any atom within about 1.3 times the sum of the covalent radii. A slab's gap and edges are those of the whole thin slab at its k-points, surface states and underside included, so they aren't the material's own. Where a molecule has no bound empty level, its LUMO is a state of its box. The dipole is the whole cell's, and is positive where its positive end is on top. Numbers differ from state to state. Positions are those of the reacting atom, its ligands and their bonded neighbours, or of the atoms around a vacancy, with the vacuum along +z.", "each": [{"state": "the starting surface", "formula": "Sn₃₀F₁₂₀", "bonded_neighbours_Å": {"Sn13": "F79 1.87, F80 1.89, F78 2.03, F83 2.03, F117 2.03, F92 2.03"}, "bonds_that_tie_it_to_the_surface_Å": {"Sn13": [2.03, 2.03, 2.03, 2.03]}, "bader_charges_e": {"Sn13": 2.87}, "gap_eV": {"r²SCAN+rVV10": 4.47, "HSE06-D3(BJ)": 5.94}, "band_edges_from_the_vacuum_eV": {"r²SCAN+rVV10": {"highest_filled": -11.32, "lowest_empty": -6.85}, "HSE06-D3(BJ)": {"highest_filled": -12.55, "lowest_empty": -6.61}}, "dipole_e_Å": 0.0, "positions_Å": "Sn13 6.42 0.00 15.54; F78 7.06 1.93 15.56; F79 6.42 0.00 17.41; F80 6.42 0.00 13.65; F83 8.35 -0.64 15.56; F92 5.78 -1.93 15.56; F117 4.49 0.64 15.56"}, {"state": "the surface with 1 py on its Sn atom", "formula": "Sn₃₀C₅H₅NF₁₂₀", "other_starts_relaxed_by_dft_lie_higher_by_eV": [0.0, 0.0, 0.0], "bonded_neighbours_Å": {"Sn13": "F80 1.89, F79 2.08, F117 2.09, F92 2.10, F78 2.11, F83 2.17, N151 2.12"}, "bonds_that_tie_it_to_the_surface_Å": {"Sn13": [2.08, 2.09, 2.1, 2.11, 2.17]}, "ligands'_bonds_to_metal_atoms_Å": ["py: N151–Sn13 2.12"], "rise_from_its_starting_place_Å": 0.1, "bader_charges_e": {"Sn13": 2.77, "N151": -1.38, "sum over the ligands": 0.32}, "gap_eV": {"r²SCAN+rVV10": 3.23, "HSE06-D3(BJ)": 3.92}, "band_edges_from_the_vacuum_eV": {"r²SCAN+rVV10": {"highest_filled": -8.3, "lowest_empty": -5.08}, "HSE06-D3(BJ)": {"highest_filled": -8.74, "lowest_empty": -4.82}}, "dipole_e_Å": 1.62, "positions_Å": "Sn13 6.13 0.08 15.64; F78 7.36 1.80 15.65; F79 4.90 1.73 15.92; F80 6.18 0.09 13.75; F83 8.18 -0.62 15.56; F92 6.02 -2.01 15.59; F117 4.13 -0.45 15.93; N151 6.49 -0.03 17.73; C152 7.00 -1.15 18.27; C153 7.28 -1.22 19.62; C154 7.02 -0.12 20.42; C155 6.49 1.03 19.85; C156 6.23 1.05 18.50; H157 7.19 -1.98 17.60; H158 7.69 -2.14 20.01; H159 7.24 -0.16 21.48; H160 6.29 1.91 20.43; H161 5.83 1.92 18.00"}, {"state": "pyridine", "formula": "C₅H₅N", "bader_charges_e": {"N1": -1.24}}, {"state": "the surface without its Sn atom and 4 F", "formula": "Sn₂₉F₁₁₆", "other_starts_relaxed_by_dft_lie_higher_by_eV": [0.0, 0.07, 0.16], "bonded_neighbours_Å": {"F82": "Sn4 1.90", "F78": "Sn21 1.90", "F77": "Sn10 1.86", "F79": "Sn20 1.90", "Sn21": "F113 1.88, F78 1.90, F114 1.92, F123 2.08, F112 2.10, F143 2.13", "Sn15": "F92 1.86, F93 1.88, F102 2.00, F124 2.01, F91 2.04", "Sn10": "F77 1.86, F70 1.88, F67 2.00, F68 2.01, F69 2.04", "Sn20": "F105 1.89, F79 1.90, F111 2.02, F75 2.03, F99 2.04, F110 2.04"}, "gap_eV": {"r²SCAN+rVV10": 3.42, "HSE06-D3(BJ)": 4.88}, "dipole_e_Å": 0.05, "positions_Å": "Sn10 7.72 16.62 15.20; Sn15 5.11 9.08 15.18; Sn20 5.14 15.41 11.73; Sn21 2.71 14.12 15.61; F77 7.22 15.30 16.40; F78 4.50 13.52 15.63; F79 5.30 15.49 13.62; F82 8.34 12.18 15.63"}, {"state": "SnF₄(py)", "formula": "SnC₅H₅NF₄", "other_starts_relaxed_by_dft_lie_higher_by_eV": [0.1], "bonded_neighbours_Å": {"Sn1": "F3 1.90, F4 1.91, F2 1.92, F5 1.92, N6 2.24"}, "bader_charges_e": {"Sn1": 2.7, "F2": -0.73, "F3": -0.71, "F4": -0.72, "F5": -0.73, "N6": -1.35}, "homo_lumo_gap_eV": {"r²SCAN+rVV10": 4.93, "HSE06-D3(BJ)": 5.73}, "positions_Å": "Sn1 7.86 8.08 7.81; F2 9.21 9.04 6.84; F3 7.06 7.29 6.27; F4 8.43 6.47 8.67; F5 6.24 8.86 8.47; N6 8.78 9.09 9.59; C7 8.05 9.28 10.70; C8 8.61 9.80 11.85; C9 9.96 10.13 11.85; C10 10.71 9.93 10.70; C11 10.08 9.41 9.58; H12 7.01 9.01 10.63; H13 8.00 9.93 12.73; H14 10.42 10.54 12.74; H15 11.76 10.18 10.66; H16 10.60 9.24 8.65"}, {"state": "SnF₄", "formula": "SnF₄", "bonded_neighbours_Å": {"Sn1": "F5 1.88, F4 1.88, F2 1.88, F3 1.88"}, "bader_charges_e": {"Sn1": 2.72, "F5": -0.68}}]}, "run_times": ["r²SCAN+rVV10 relaxation in our DFT code, with the learned potential PET-MAD choosing the steps, 14 runs (145 to 161 atoms): 55 to 412 s each on 16 vCPUs (AMD EPYC, Intel Xeon).", "r²SCAN+rVV10 single point in our DFT code, with a search for lower electronic states, 14 runs (145 to 161 atoms): 74 to 551 s each on 16 vCPUs (AMD EPYC, AMD EPYC 9755, Intel Xeon).", "search for low forms with the learned potential PET-MAD and D3(BJ), 5 runs (145 to 161 atoms): 1,946 to 8,498 s each on 16 vCPUs (AMD EPYC, Intel Xeon).", "search for low forms with the learned potential PET-MAD and D3(BJ) (150 atoms): 3,029 s on 32 vCPUs (AMD EPYC).", "rev-vdW-DF2 single point in our DFT code, with a search for lower electronic states, 4 runs (145 to 161 atoms): 54 to 125 s each on 16 vCPUs (AMD EPYC, Intel Xeon 6975P-C).", "RPBE single point in our DFT code, with a search for lower electronic states, 4 runs (145 to 161 atoms): 41 to 209 s each on 16 vCPUs (AMD EPYC, Intel Xeon).", "HSE06-D3(BJ) single point in our DFT code, with a search for lower electronic states, 2 runs (145 to 150 atoms): 19 to 20 s each on one H200.", "ωB97M-V single point in our DFT code, with a search for lower electronic states, 2 runs (145 to 150 atoms): 34 to 40 s each on one H200.", "HSE06-D3(BJ) single point in our DFT code, with a search for lower electronic states (161 atoms): 24 s on one H100.", "ωB97M-V single point in our DFT code, with a search for lower electronic states (161 atoms): 48 s on one H100.", "search for a molecule's low forms with the learned potential OrbMol-v2, 3 runs (5 to 16 atoms): 13 to 51 s each on 8 vCPUs (AMD EPYC, Intel Xeon).", "r²SCAN+rVV10 relaxation of a molecule in our DFT code, with the learned potential OrbMol-v2 choosing the steps, 4 runs (5 to 16 atoms): 15 to 208 s each on 16 vCPUs (AMD EPYC, Intel Xeon).", "r²SCAN+rVV10 single point of a molecule in our DFT code, with a search for lower electronic states, 2 runs (5 to 11 atoms): 35 to 74 s each on 8 vCPUs (AMD EPYC).", "rev-vdW-DF2 single point of a molecule in our DFT code, with a search for lower electronic states, 2 runs (5 to 11 atoms): 20 to 30 s each on 8 vCPUs (AMD EPYC).", "RPBE single point of a molecule in our DFT code, with a search for lower electronic states, 2 runs (5 to 11 atoms): 10 to 16 s each on 8 vCPUs (AMD EPYC).", "HSE06-D3(BJ) single point of a molecule in our DFT code, with a search for lower electronic states (11 atoms): 37 s on 8 vCPUs (AMD EPYC).", "ωB97M-V single point of a molecule in our DFT code, with a search for lower electronic states (11 atoms): 92 s on 8 vCPUs (AMD EPYC).", "r²SCAN+rVV10 single point of a molecule in our DFT code, with a search for lower electronic states, 2 runs (16 atoms): 70 to 156 s each on 16 vCPUs (AMD EPYC, Intel Xeon).", "rev-vdW-DF2 single point of a molecule in our DFT code, with a search for lower electronic states (16 atoms): 32 s on 16 vCPUs (AMD EPYC).", "RPBE single point of a molecule in our DFT code, with a search for lower electronic states (16 atoms): 21 s on 16 vCPUs (AMD EPYC).", "HSE06-D3(BJ) single point of a molecule in our DFT code, with a search for lower electronic states (16 atoms): 14 s on one H100.", "ωB97M-V single point of a molecule in our DFT code, with a search for lower electronic states (16 atoms): 23 s on one H100.", "HSE06-D3(BJ) single point of a molecule in our DFT code, with a search for lower electronic states (5 atoms): 10 s on one H200.", "ωB97M-V single point of a molecule in our DFT code, with a search for lower electronic states (5 atoms): 13 s on one H200.", "HSE06-D3(BJ) single point in our DFT code, with a search for lower electronic states (145 atoms): 587 s on 16 vCPUs (Intel Xeon 6975P-C).", "ωB97M-V single point in our DFT code, with a search for lower electronic states (145 atoms): 1,337 s on 16 vCPUs (AMD EPYC).", "r²SCAN+rVV10 single point of the bulk crystal in our DFT code, with a search for lower electronic states (5 atoms): 7 s on 16 vCPUs (AMD EPYC).", "rev-vdW-DF2 single point of the bulk crystal in our DFT code, with a search for lower electronic states (5 atoms): 5 s on 16 vCPUs (AMD EPYC).", "RPBE single point of the bulk crystal in our DFT code, with a search for lower electronic states (5 atoms): 6 s on 16 vCPUs (AMD EPYC).", "HSE06-D3(BJ) single point of the bulk crystal in our DFT code, with a search for lower electronic states (5 atoms): 16 s on one H200.", "ωB97M-V single point of the bulk crystal in our DFT code, with a search for lower electronic states (5 atoms): 18 s on one H100."]}